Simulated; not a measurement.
{"formula": "SeS2", "space_group": "P1", "property": "band gap", "method": {"name": "HSE06, without phonons or spin–orbit coupling, but for the values that name the coupling", "program": "dft", "known_error": "In our tests on 150 semiconductors to which it gave 1 to 4 eV, HSE06 missed the measured gap by 0.3 eV on average, and was up to about 1 eV too narrow in ionic ones."}, "notes": ["HSE06's band edges were sought on its k-mesh, at points where the ground state's bands lie at or near their edges, and where its own levels pointed to a narrower gap. So a place that symmetry doesn't fix is usually taken from those bands, and is only rough.", "Coordinates of k are in the reciprocal axes of the conventional cell."], "values": {"band_gap_eV": 2.1, "gap_type": "indirect", "valence_top_at": "zone-boundary point k = (0.5, −0.5, 0)", "conduction_bottom_at": "near k = (0.13, −0.52, 0.02)", "least_direct_gap_eV": 2.19, "least_direct_gap_at": "zone-boundary point k = (0.5, −0.5, 0)", "band_gap_with_spin_orbit_eV": 2.08}, "structure": {"cell": {"a": 5.006, "b": 6.242, "c": 6.708, "alpha": 111.83, "beta": 101.57, "gamma": 110.14}, "sites": [["Se", "1a", 0, 0, 0], ["Se", "1a", 0.5018, 0.7573, 0.4695], ["S", "1a", 0.2231, 0.1607, 0.3757], ["S", "1a", 0.5373, 0.6671, 0.9364], ["S", "1a", 0.6181, 0.1232, 0.4623], ["S", "1a", 0.6185, 0.5357, 0.1529]], "relaxed_in": "r²SCAN+rVV10", "starting_structure": "a calculated one from the Alexandria database"}, "ground_state": {"method": "r²SCAN+rVV10", "program": "dft", "energy_above_hull_meV_per_atom": 107, "band_gap_eV": 1.44, "magnetic_order": "none"}, "notes_on_the_results": {"notes": ["The gap with spin–orbit coupling is HSE06's, less the 0.02 eV that the coupling takes from the gap in r²SCAN on this structure.", "The remaining notes are on the crystal's structure and ground state.", "Another structure of this formula, one from Alexandria in space group P1 too but with its atoms arranged differently, lies 62 meV per atom below the crystal."]}, "run_times": {"this_property": ["HSE06 single point with band energies (6 atoms, 96 k-points, bands at 3 k-points): 41 s on 16 vCPUs (Intel Xeon).", "r²SCAN single point, 2 runs (6 atoms): 19 s (60 k-points) and 25 s (240 k-points) on 4 vCPUs (Intel Xeon).", "r²SCAN single point with band energies (6 atoms, 60 k-points, bands at 204 k-points): 8 s on 16 vCPUs (Intel Xeon).", "r²SCAN single point with band energies, 2 runs (6 atoms, 60 k-points): 11 s (bands at 74 k-points) and 22 s (bands at 30 k-points) on 4 vCPUs (Intel Xeon).", "r²SCAN+SOC single point with band energies (6 atoms, 60 k-points, with a search for the band edges over many further k-points): 36 s on 16 vCPUs (Intel Xeon).", "Together these used 28 vCPU-minutes.", "Of these, the runs added for a study of the band edges with spin–orbit coupling (methods run: r²SCAN, r²SCAN+SOC) used 17 vCPU-minutes.", "A calculation may also rest on runs that weren't added for it."]}}